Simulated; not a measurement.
{"material": "amorphous Si₆₆B₂₃Al₆Zr₅ oxynitride with 40% N", "family": "silicate glasses and oxynitrides", "design": {"base": "Si", "second": "B", "second_percent": 23, "third": "Al", "third_percent": 6, "fourth": "Zr", "fourth_percent": 5, "nitrogen": 40}, "nominal_atomic_percent": {"Al": 2.36, "B": 9.03, "N": 24.29, "O": 36.43, "Si": 25.92, "Zr": 1.96}, "method": "One cell of this glass, which learned potentials quenched from the melt and DFT then relaxed. One cell's values scatter about the glass's. Springs kept the hot anions from pairing. So fast a quench leaves more disorder than a real glass has, and the composition may really crystallise or unmix. VASP then calculated the cells in r²SCAN+rVV10 at one k-point, without spin. A cell counts as relaxed if no force is over 0.15 eV/Å. A learned potential proposes how the ions follow a strain or a field, and directions in which it slides are pinned. That can leave one cell's modulus a fifth too high. The moduli are Voigt's averages, an upper bound. Neighbours are counted within 1.32 times the cation's usual distance to its three nearest anions, and their means are over the cations. The mean bond length averages each kind of bond's median. The formation energy is from the elements' crystals and molecules, whose runs had their own cutoff and k-meshes, with no correction. The electrons' responses are plain r²SCAN's. The spectrum is of independent electrons on a finer mesh, with the empty bands raised by HSE06's shift. Tauc's line is fitted where α is 30,000 to 200,000 per cm, and no gap is given where it ends well below the cells' lowest transitions. The index is at 633 nm, from ε∞ in a finite field, with that spectrum's dispersion.", "check_against_measurements": {"summary": "Against measurements on dense films and bulk glasses of oxides and oxynitrides, this method's mean error, and its root-mean-square error in a change, were: density 1% low and 5% (45 cases); Young's modulus 18% low and 21% (29 cases); index 1% high and 3% (34 cases); dielectric constant κ 3% low and 37% (76 cases); Tauc gap 13% low and 23% (31 cases, and 1 with no value). Over amorphous materials of all sorts, they were 1% high and 2% for 50 bond lengths, and 1% high and 13% for 53 coordination numbers. No formation energy or thermal conductivity was compared.", "properties": {"density": {"bar": "met", "least_change_taken_as_resolved": "12%"}, "Young's modulus": {"bar": "missed, with an error in a change of 21% (23% among films), against a bar of 11% and 64% for predicting no change", "least_change_taken_as_resolved": "26%"}, "refractive index": {"bar": "missed, with an error in a change of 4.1% among films, against a bar of 3.5% and 19% for predicting no change", "least_change_taken_as_resolved": "7%"}, "dielectric constant κ": {"bar": "missed, with an error in a change of 37% (45% among films), against a bar of 15% and 90% for predicting no change", "least_change_taken_as_resolved": "57%"}, "Tauc gap": {"bar": "missed, with an error in a change of 23%, against a bar of 9% and 39% for predicting no change", "least_change_taken_as_resolved": "26%"}, "mean bond length": {"bar": "missed, with an error in a change of 2.7% among films, against a bar of 2% and 22% for predicting no change", "least_change_taken_as_resolved": "4%"}, "mean coordination number": {"bar": "missed, with an error in a change of 13% (15% among films), against a bar of 10% and 69% for predicting no change", "least_change_taken_as_resolved": "17%"}}}, "caution": "Some of these results are doubtful; see the notes after them.", "atoms_in_the_cell": {"Al": 3, "B": 9, "N": 24, "O": 36, "Si": 25, "Zr": 2}, "density_g_per_cm3": 2.888, "youngs_modulus_gpa": 142.098, "mean_coordination": 3.923, "mean_bond_length_angstrom": 1.69, "formation_energy_ev_per_atom": -2.098, "static_dielectric_constant": 7.059, "refractive_index": 1.792, "tauc_gap_ev": 4.685, "bulk_modulus_gpa": 91.978, "shear_modulus_gpa": 57.182, "electronic_dielectric_constant": 3.142, "hse06_gap_between_levels_at_gamma_ev": 4.08, "failures": [], "structure_from_the_learned_potential": {"cubic_cell_side_angstrom": 10.447, "positions_angstrom": {"Al": [[6.879, 10.141, 0.149], [1.479, 4.234, 1.815], [2.473, 1.107, 2.453]], "B": [[8.766, 2.459, 4.512], [0.644, 6.058, 4.214], [0.895, 9.589, 4.069], [5.59, 6.302, 9.733], [8.212, 1.808, 10.045], [9.761, 8.061, 4.304], [6.413, 0.042, 6.093], [3.109, 3.292, 3.172], [8.012, 6.609, 6.647]], "N": [[1.298, 1.951, 8.504], [9.661, 0.433, 7.441], [2.614, 0.953, 0.571], [1.638, 2.713, 3.007], [8.942, 4.753, 1.024], [1.63, 0.318, 3.862], [5.189, 10.185, 0.89], [5.66, 1.292, 5.619], [4.791, 5.984, 0.516], [0.37, 5.135, 3.158], [5.965, 4.151, 5.172], [7.034, 6.892, 1.596], [10.172, 9.334, 4.933], [9.115, 2.656, 9.383], [8.624, 3.088, 3.17], [1.232, 5.533, 6.821], [4.271, 7.957, 2.308], [5.698, 9.588, 7.027], [9.807, 1.53, 4.755], [3.33, 4.134, 1.912], [6.347, 4.052, 1.488], [5.194, 7.184, 8.611], [4.7, 1.059, 8.959], [5.357, 5.894, 3.591]], "O": [[10.01, 3.368, 7.051], [1.881, 8.337, 0.685], [8.316, 9.34, 0.917], [4.591, 10.223, 3.663], [4.625, 3.535, 9.898], [7.775, 0.681, 9.422], [2.495, 6.805, 9.184], [7.696, 10.268, 5.702], [7.869, 7.745, 7.436], [3.608, 3.012, 7.495], [6.856, 5.712, 9.687], [3.934, 2.006, 3.174], [2.938, 7.802, 6.881], [3.652, 9.344, 8.923], [8.889, 5.645, 6.918], [10.413, 7.876, 9.465], [1.301, 5.927, 0.837], [0.718, 3.134, 0.452], [6.427, 1.663, 3.051], [7.095, 6.583, 5.637], [9.048, 8.047, 3.134], [1.67, 2.331, 5.79], [10.154, 6.864, 4.827], [3.941, 5.753, 6.035], [7.948, 2.639, 5.598], [3.319, 3.946, 4.379], [6.683, 9.119, 2.856], [1.239, 8.525, 3.269], [2.012, 6.421, 4.462], [7.074, 8.898, 9.343], [3.087, 0.5, 6.868], [7.71, 1.837, 0.879], [10.295, 5.033, 9.085], [6.2, 2.969, 7.693], [0.071, 0.395, 10.246], [8.142, 5.522, 3.6]], "Si": [[3.976, 0.245, 10.287], [7.872, 8.3, 2.106], [10.043, 2.047, 7.971], [6.43, 8.29, 8.003], [3.542, 7.685, 8.381], [1.016, 1.82, 4.384], [4.821, 2.723, 8.538], [4.671, 4.302, 0.898], [5.359, 6.679, 2.062], [1.23, 1.554, 10.162], [1.262, 7.175, 10.174], [9.235, 4.65, 2.791], [6.801, 5.503, 4.46], [4.486, 4.936, 4.772], [4.324, 10.383, 7.713], [7.259, 2.734, 2.174], [9.831, 3.979, 10.197], [5.14, 9.366, 2.411], [5.169, 1.255, 3.971], [10.303, 4.954, 7.407], [7.334, 5.362, 0.796], [2.392, 1.983, 7.163], [6.423, 2.814, 6.072], [2.422, 6.359, 6.137], [9.335, 0.155, 5.752]], "Zr": [[9.358, 9.563, 9.23], [2.318, 7.287, 2.293]]}}, "structure_relaxed_by_dft": {"cubic_cell_side_angstrom": 10.432, "positions_angstrom": {"Al": [[6.87, 10.154, 0.173], [1.486, 4.231, 1.814], [2.47, 1.109, 2.444]], "B": [[8.753, 2.446, 4.491], [0.649, 6.035, 4.229], [0.895, 9.589, 4.056], [5.583, 6.285, 9.706], [8.192, 1.793, 10.018], [9.755, 8.058, 4.292], [6.399, 0.04, 6.083], [3.114, 3.294, 3.164], [8.016, 6.633, 6.649]], "N": [[1.29, 1.966, 8.489], [9.64, 0.44, 7.425], [2.599, 0.958, 0.57], [1.644, 2.721, 3.01], [8.941, 4.751, 1.019], [1.642, 0.322, 3.855], [5.171, 10.185, 0.915], [5.644, 1.302, 5.63], [4.797, 5.976, 0.512], [0.369, 5.128, 3.161], [5.975, 4.174, 5.203], [7.029, 6.883, 1.59], [10.152, 9.334, 4.91], [9.092, 2.655, 9.377], [8.617, 3.072, 3.148], [1.218, 5.514, 6.755], [4.263, 7.945, 2.319], [5.68, 9.569, 7.012], [9.795, 1.528, 4.739], [3.34, 4.135, 1.911], [6.352, 4.037, 1.473], [5.175, 7.153, 8.579], [4.685, 1.049, 8.949], [5.361, 5.884, 3.588]], "O": [[9.971, 3.367, 7.031], [1.893, 8.317, 0.671], [8.319, 9.332, 0.91], [4.598, 10.191, 3.703], [4.618, 3.523, 9.884], [7.757, 0.671, 9.384], [2.483, 6.769, 9.16], [7.679, 10.253, 5.684], [7.872, 7.768, 7.45], [3.614, 3.009, 7.477], [6.856, 5.697, 9.66], [3.935, 1.995, 3.161], [2.908, 7.801, 6.865], [3.633, 9.312, 8.908], [8.868, 5.649, 6.924], [10.38, 7.829, 9.461], [1.287, 5.909, 0.847], [0.72, 3.132, 0.451], [6.42, 1.664, 3.066], [7.107, 6.621, 5.628], [9.051, 8.023, 3.117], [1.663, 2.335, 5.781], [10.159, 6.869, 4.828], [3.939, 5.751, 6.043], [7.939, 2.632, 5.58], [3.343, 3.932, 4.381], [6.687, 9.114, 2.851], [1.218, 8.521, 3.245], [2.033, 6.422, 4.442], [7.009, 8.88, 9.368], [3.064, 0.496, 6.868], [7.667, 1.785, 0.871], [10.3, 5.018, 9.06], [6.212, 2.959, 7.703], [0.051, 0.393, 10.202], [8.137, 5.509, 3.609]], "Si": [[3.964, 0.241, 10.283], [7.872, 8.29, 2.097], [10.017, 2.046, 7.955], [6.408, 8.281, 8.006], [3.528, 7.661, 8.362], [1.016, 1.821, 4.375], [4.82, 2.71, 8.527], [4.678, 4.294, 0.893], [5.354, 6.676, 2.059], [1.218, 1.546, 10.141], [1.257, 7.145, 10.158], [9.222, 4.641, 2.788], [6.798, 5.518, 4.473], [4.494, 4.937, 4.779], [4.307, 10.36, 7.698], [7.247, 2.716, 2.163], [9.822, 3.976, 10.179], [5.134, 9.354, 2.433], [5.157, 1.251, 3.983], [10.284, 4.947, 7.382], [7.331, 5.357, 0.788], [2.383, 1.987, 7.156], [6.424, 2.817, 6.078], [2.421, 6.358, 6.113], [9.319, 0.159, 5.743]], "Zr": [[9.325, 9.522, 9.2], [2.311, 7.278, 2.3]]}}, "notes_on_the_results": {"known_limit": "Over the 6 cells of amorphous Si₆₆B₂₃Al₆Zr₅ oxynitride with 40% N, 3 of the 54 B atoms have only two neighbours. The learned potential's fast quench often leaves such atoms, so boron's coordination here, and the properties that depend on it, needn't be a real glass's."}, "run_times": ["melt and quench on the learned potential PET-MAD-S 1.6 (with VASP's single points, to correct its pressure), 6 runs (97 to 102 atoms): 5,205 to 14,040 s each on 4 vCPUs (AMD EPYC).", "r²SCAN+rVV10 relaxation in VASP, 6 runs (97 to 102 atoms): 360 to 554 s each on 16 vCPUs (AMD EPYC, Intel Xeon).", "r²SCAN response to a field in VASP, 4 runs (97 to 102 atoms): 995 to 1,760 s each on 16 vCPUs (AMD EPYC, Intel Xeon).", "r²SCAN+rVV10 force constants in VASP, 4 runs (97 to 102 atoms): 541 to 752 s each on 16 vCPUs (AMD EPYC).", "r²SCAN+rVV10 elastic constants in VASP, 6 runs (97 to 102 atoms): 755 to 1,125 s each on 16 vCPUs (AMD EPYC).", "HSE06 levels in VASP, 4 runs (97 to 102 atoms): 113 to 187 s each on 16 vCPUs (AMD EPYC, Intel Xeon).", "r²SCAN optical spectrum in VASP, 4 runs (97 to 102 atoms): 351 to 695 s each on 16 vCPUs (AMD EPYC)."]}